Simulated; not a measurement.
{"formula": "LaCoGa4", "space_group": "Cmcm", "property": "optical response and colour of a metal", "method": {"name": "r²SCAN", "program": "dft", "known_error": "In our tests on 21 metals, its reflectance near 633 nm missed the measured one by 4 percentage points in the median, but by 19 to 28 in copper, TiN and AuAl₂, and in an earlier test by 38 in VN."}, "notes": ["The spectrum is that of independent particles, without local fields or spin–orbit coupling. The free electrons' damping isn't calculated, but taken as 0.1 eV. The transitions between bands are smeared by 0.1 eV, and their lifetimes, which would smooth peaks and dips, are left out.", "A reflectance is a flat surface's at normal incidence, and the colour is that of its mirror reflection in daylight. They and ε are means over polarisations. The film is free-standing and has that mean ε, and the sunlight is AM1.5G. The sphere is far smaller than the wavelength, and a value for a range is a mean over photon energy.", "r²SCAN misplaces the f levels of La, so the transitions from or to them are unreliable.", "The lowest plasmon is taken as the first energy at which ε₁ rises through zero with an ε₂ under 2, or under 5 if that zero is sharp. The strongest peak of energy loss can lie far higher. Over 8 eV ε₁ often grazes zero, so the plasmon can be many eV wide, and another zero could have counted. Its energy hasn't been tested against measurement.", "The remaining notes are on the crystal's structure and ground state.", "r²SCAN puts the magnetic metals Cr, Fe and Co too low in energy beside many of their compounds, so one that has been made can seem unstable, most of all where that element is among its competing phases."], "structure": {"cell": {"a": 4.158, "b": 16.026, "c": 6.53}, "sites": [["La", "4c", 0, 0.3854, 0.25], ["Co", "4c", 0, 0.7241, 0.25], ["Ga", "4a", 0, 0, 0], ["Ga", "4c", 0, 0.5799, 0.25], ["Ga", "8f", 0, 0.1937, 0.055]], "relaxed_in": "r²SCAN", "starting_structure": "a calculated one from the Alexandria database"}, "values": {"unscreened_plasma_energy_of_free_electrons_eV": 4.25, "least_unscreened_plasma_energy_over_polarisations_eV": 2.7, "polarisation_of_plasmon_and_onset": "along a", "lowest_plasmon_eV": 14.19, "interband_onset_eV": null, "reflectance_percent": {"450 nm": 57, "550 nm": 61, "633 nm": 60, "650 nm": 60}, "permittivity_at_633_nm": {"ε1": -2.0, "ε2": 29}, "interband_ε2": {"0.5 eV": 58, "0.75 eV": 51, "1 eV": 42, "1.25 eV": 34, "1.5 eV": 30, "2 eV": 29, "3 eV": 16, "5 eV": 8.6}, "plasmonic_quality_−ε1/ε2_at_633_nm": 0.07, "colour_CIELAB": {"L*": 82, "a*": 0, "b*": 3, "C*": 3}, "sunlight_absorbed_by_an_opaque_piece_percent": 37, "daylight_through_a_10_nm_film_percent": 18, "width_of_hyperbolic_range_eV": 0.0, "absorption_of_a_small_sphere_in_water_um2_per_um3": {"400 to 700 nm": 13, "700 to 1350 nm": 4.4}, "mean_interband_ε2_from_800_to_2500_nm": 42}, "ground_state": {"method": "r²SCAN", "program": "dft", "energy_above_hull_meV_per_atom": 41, "magnetic_order": "none"}, "notes_on_the_results": {"notes": ["The free electrons' plasma energy is 4.25 eV (5.4 along a, 2.7 along b and 4.2 along c). The plasmon is given for light polarised along a, where the crystal conducts best. With the transitions between bands, the lowest plasmon lies at 14.19 eV, where that polarisation's ε₁ rises through zero and ε₂, with the free electrons' part, is 0.41.", "For light polarised along a, the ε₂ of the transitions between bands is already over 1 at 0.3 eV, the lowest energy that is looked at, so no onset is given. A clear window, in which it stays under 1 just above the plasmon, is looked for only where the plasmon lies under 5 eV.", "At 633 nm, depending on the polarisation, it reflects 56% along a, 65% along b and 60% along c, a contrast of 9 points.", "The absorption of a small sphere of it in water has no strong, clear peak between 0.5 and 5 eV, but rises to 62 μm² per μm³ by 5 eV. The sphere's plasmon needs ε₁ near −3.5 and a small ε₂.", "From 0.33 eV to 1.94 eV, ε₁ is negative for one polarisation and positive for another. But to count as hyperbolic it has to be larger in size than ε₂ in both, and no such range is 0.05 eV wide. Within that stretch it comes nearest at 0.52 eV, where ε is −79 + 84i along a, 27 + 65i along b and −24 + 62i along c."]}, "run_times": {"this_property": ["r²SCAN single point with independent-particle optics (12 atoms, 360 k-points, 180-point k-mesh for the optics, 180 bands, k·p interpolation between the k-points): 3.4 min on 4 vCPUs (AMD EPYC)."]}}